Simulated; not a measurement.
{"formula": "SnSiTe3", "space_group": "C2/m", "property": "effective masses", "method": {"name": "r²SCAN+rVV10 without spin–orbit coupling or phonons, as the bare bands' conductivity masses, averaged over each edge's carriers at 300 K", "program": "The DFT code and BoltzTraP2 26.3.1", "known_error": "Our tests don't cover masses that fail their checks, or that are from a gap under 0.1 eV."}, "caution": "Some of these results are doubtful; see the notes after them.", "values": {"electron_mass_mₑ": null, "hole_mass_mₑ": null}, "structure": {"cell": {"a": 21.13, "b": 4.124, "c": 7.802, "beta": 96.01}, "sites": [["Sn", "4i", 0.2427, 0, 0.2176], ["Si", "4i", 0.4249, 0, 0.4742], ["Te", "4i", 0.1515, 0, 0.5551], ["Te", "4i", 0.3381, 0, 0.9496], ["Te", "4i", 0.4977, 0, 0.7503]], "relaxed_in": "r²SCAN+rVV10", "starting_structure": "a calculated one from the Alexandria database"}, "ground_state": {"method": "r²SCAN+rVV10", "program": "dft", "energy_above_hull_meV_per_atom": 92, "magnetic_order": "none"}, "notes_on_the_results": {"notes": ["Carrier masses, by BoltzTraP2 on the DFT code's bands in r²SCAN+rVV10 without spin–orbit coupling, whose gap is 0.08 eV. They are averaged over the carriers in all of a band edge's valleys at 300 K, with one relaxation time. Below, k is in the reciprocal axes of the conventional cell. The figures in these notes are only a guide, and aren't given as values.", "Electrons, whose edge lies at the zone-boundary point k = (0, 0, 0.5): 0.13 mₑ at 34° from the normal to the ab plane, 0.15 along b and 1.42 at 14° from [10−1], with a harmonic mean of 0.20. Their density-of-states mass, with all bands and valleys, is 0.31 mₑ. At the edge's own wavevector, the next band lies 0.58 eV higher. Among the states within 0.1 eV of the edge, that vertical distance falls to about 0.49 eV.", "Holes, whose edge lies at a point near k = (0, 0.16, 0.5): 0.24 mₑ along b, 0.34 at 7° from the normal to the bc plane and 1.22 at 7° from c, with a harmonic mean of 0.37. Their density-of-states mass, with all bands and valleys, is 0.70 mₑ. At the edge's own wavevector, the next band lies 0.49 eV lower. Among the states within 0.1 eV of the edge, that vertical distance falls to about 0.27 eV.", "With a gap under 0.1 eV the masses are unsure, since a slight error in the levels could close it, or change a light mass greatly.", "The remaining notes are on the crystal's structure and ground state.", "The crystal lies 92 meV per atom above another structure of this formula, one from OQMD in space group P-31m.", "In r²SCAN+rVV10, a gap as narrow as this crystal's is often half the real one, or less."]}, "run_times": {"this_property": ["r²SCAN+rVV10 single point with band energies, 6 runs (10 atoms, 80 k-points): from 9 s (bands at 51 k-points) to 23 s (bands at 320 k-points) on 16 vCPUs (AMD EPYC), summing to 95 s.", "r²SCAN+rVV10 single point with band energies (10 atoms, 80 k-points, bands at 1 k-point): 14 s on 4 vCPUs (AMD EPYC).", "BoltzTraP2, band interpolation and Boltzmann transport (10 atoms, 5 bands, 752 irreducible k-points): 26 s on 4 vCPUs (Intel Xeon).", "Together these used 28 vCPU-minutes."]}}